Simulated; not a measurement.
{"formula": "Ba5Bi2O10", "space_group": "Cc", "property": "large polarons", "method": {"name": "r²SCAN, by Fröhlich's model and Feynman's solution of it, from the band masses, the Born charges and the vibrations at Γ", "program": "dft", "known_error": "In our tests on six simple semiconductors and halides, the electrons' coupling lay within 20% of the value that follows from measurements in five (listed by Devreese, arXiv:cond-mat/0004497) and was half of it in CuCl (whose measured phonon we took from memory), and holes, edges of d or f bands and compounds of Pb, Bi or Po weren't tested."}, "notes": ["Spin–orbit coupling is left out. Where an edge is made of the levels of Bi, other than s levels, it can change that carrier's mass severalfold, and the other values change with the mass.", "Masses are in electron masses, at the polar phonons' energy from each band edge, and α is the Fröhlich coupling. The model leaves out short-range forces, which can trap a carrier whatever its α.", "Here k is in the reciprocal vectors of the cell that is given.", "The remaining notes are on the crystal's structure and ground state.", "The gap in r²SCAN is typically 20 to 30% too narrow, by our tests."], "caution": "The crystal's structure or ground state is in some doubt; see the notes after the results.", "values": {"electron_frohlich_coupling": 3.08, "electron_polaron_binding_meV": 127, "electron_polaron_mass_m_e": 1.3, "hole_frohlich_coupling": null, "hole_polaron_binding_meV": null, "hole_polaron_mass_m_e": null, "mean_longitudinal_polar_phonon_meV": 40}, "structure": {"cell": {"a": 6.254, "b": 10.869, "c": 18.474, "beta": 88.55}, "sites": [["Ba", "4a", 0, 0.0088, 0], ["Ba", "4a", 0.0223, 0.0145, 0.7442], ["Ba", "4a", 0.0226, 0.3175, 0.8951], ["Ba", "4a", 0.0475, 0.3409, 0.3507], ["Ba", "4a", 0.505, 0.1685, 0.6235], ["Bi", "4a", 0.0241, 0.3473, 0.7042], ["Bi", "4a", 0.4951, 0.1716, 0.0416], ["O", "4a", 0.0899, 0.4811, 0.2439], ["O", "4a", 0.182, 0.2136, 0.4779], ["O", "4a", 0.2532, 0.3829, 0.6112], ["O", "4a", 0.2119, 0.2353, 0.0032], ["O", "4a", 0.2562, 0.2541, 0.7586], ["O", "4a", 0.2699, 0.1843, 0.2745], ["O", "4a", 0.3157, 0.067, 0.1256], ["O", "4a", 0.4463, 0.4184, 0.3729], ["O", "4a", 0.5182, 0.0174, 0.9781], ["O", "4a", 0.4655, 0.3077, 0.132]], "relaxed_in": "r²SCAN", "starting_structure": "a guess, made by putting other elements into another crystal's structure, and relaxing or resizing it with learned potentials"}, "ground_state": {"method": "r²SCAN", "program": "dft", "energy_above_hull_meV_per_atom": 5, "magnetic_order": "none"}, "notes_on_the_results": {"notes": ["ε∞ is 4.10 and ε₀ is 19.3, and 1/ε∞ − 1/ε₀, as a mean over directions, is 0.192. The longitudinal polar modes that screen most lie between 16 and 75 meV. One mean stands for them only roughly.", "Electrons, at Γ: the conductivity mass is 0.67, and α uses ⟨√m⟩² = 0.67. Summed over the polar modes, α is 3.08, and with a mean phonon of 40 meV the length √(ħ/2mω) is 12.0 Å. The polaron is bound by 127 meV, and its mass is 1.3.", "Holes, at a point near k = (0.33, 0.98, −0.23): their bands are flat in some direction, so they have no mass, and the model doesn't apply.", "The remaining notes are on the crystal's structure and ground state.", "The crystal's relaxation moved far from the starting structure."]}, "run_times": {"this_property": ["r²SCAN DFPT Γ-point phonons, permittivity and Born charges with their ground state (34 atoms, 30 k-points, further k-points of its own for the field's response): 3.1 min on 16 vCPUs (AMD EPYC).", "r²SCAN single point with band energies, 2 runs (34 atoms, 16 k-points): 1.7 min (bands at 105 k-points) and 3.4 min (bands at 393 k-points) on 16 vCPUs (Intel Xeon).", "r²SCAN single point with band energies (34 atoms, 16 k-points, bands at 1 k-point): 26 s on 4 vCPUs (Intel Xeon).", "Together these used 2.2 vCPU-hours."]}}